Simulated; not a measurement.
{"property": "segregation of a dopant, solute or vacancy to a planar fault", "host": "Ir", "host_structure": "fcc", "fault": "coherent twin boundary on (1 1 1)", "guest": "Mn on a site of Ir", "series": ["Guests on sites of Ir at the coherent twin boundary on (1 1 1) in fcc Ir"], "definition": "A segregation energy is that of the cell with the guest at a site, less that with it at the reference, 8.9 Å from the fault's middle. A negative one means that the fault binds the guest.", "method": "r²SCAN, with plane waves and PAW, in a fixed periodic cell of 192 sites, in which the faults lie 18 Å apart and the guest 9.4 Å from its images. The learned potential PET-MAD, which knows no charge, relaxed 15 starts, with the guest or its neighbours pushed off each site. r²SCAN relaxed every atom, from each ideal site, keeping each start's symmetry. The plane waves faded out smoothly about a cutoff of 570 eV, with Gaussian smearing of 0.2 eV, and energies are taken to zero width. It was relaxed on 4×4×1 k-points, and its energy is on 7×7×2. The DFT code's search for lower electronic states ran on each final structure, on the coarser mesh, and included magnetic ones. PBEsol and RPBE repeated the main sites as single points on r²SCAN's structures, at 360 and 360 eV. The structures were scaled by 0.996 for PBEsol and 1.011 for RPBE, which brings the pure host to that functional's own volume. There is no spin–orbit coupling, and no vibration or temperature. Neighbours are listed out to 3.32 Å, or to 1.22 times the nearest one's distance if that is more.", "known_errors": "No segregation energy has been checked directly. The changes that they imply in an intrinsic fault's energy missed their check against four measured alloys of Cu and Ag, with 5 to 10% of solute: all fell, as measured, but the median error was 75% (8 mJ/m²), and the three of Cu fell too far. Wider or longer cells, or denser k-meshes, moved the energies of ten substitutional solutes in nonmagnetic elemental metals by 0.005 eV (5%) on average, and at most by 0.02. Larger cells weren't tried in compounds. A search with three times the starts and no symmetry changed one of 13 cases drawn at random, none of them an interstitial, by over 0.01 eV. That was Ni in TiN, by 0.06, which can leave its site in several directions. A metal's expansion is an estimate, corrected by the finer mesh's stress and a guessed stiffness, and can differ by 0.05 Å from its relaxed structure's.", "doubts": ["Some of these results are doubtful; see the notes after them."], "segregation_energy_on_the_site_nearest_the_fault's_middle_eV": {"r2SCAN": -0.115, "PBEsol": -0.089, "RPBE": -0.087}, "agreement": "The methods agree on the sign. They span 0.028, or 29% of their mean size.", "sites": [{"height_ang": 0.0, "segregation_energy_eV": {"r2SCAN": -0.115, "PBEsol": -0.089, "RPBE": -0.087}, "r2SCAN": {"without_the_guest": {"stacking": "hexagonal", "neighbours_ang": "6 Ir at 2.719, 6 Ir at 2.727", "bader_charge_e": -0.02}, "neighbours_ang": "12 Ir at 2.713", "move_off_the_site_ang": 0.0, "bader_charge_e": 1.0, "moment_muB": 3.47, "segregation_on_the_coarser_mesh_eV": -0.118}}, {"height_ang": -2.23, "segregation_energy_eV": {"r2SCAN": -0.098, "PBEsol": -0.076, "RPBE": -0.075}, "r2SCAN": {"without_the_guest": {"stacking": "cubic", "neighbours_ang": "3 Ir at 2.710, 6 Ir at 2.719, 3 Ir at 2.727", "bader_charge_e": 0.01}, "neighbours_ang": "6 Ir at 2.703, 6 Ir at 2.715", "move_off_the_site_ang": 0.01, "bader_charge_e": 1.01, "moment_muB": 3.43, "segregation_on_the_coarser_mesh_eV": -0.097}}, {"height_ang": -4.44, "segregation_energy_eV": {"r2SCAN": 0.027}, "r2SCAN": {"without_the_guest": {"stacking": "cubic", "neighbours_ang": "3 Ir at 2.710, 9 Ir at 2.720", "bader_charge_e": 0.0}, "neighbours_ang": "9 Ir at 2.705, 3 Ir at 2.712", "move_off_the_site_ang": 0.0, "bader_charge_e": 1.01, "moment_muB": 3.39, "segregation_on_the_coarser_mesh_eV": 0.025}}, {"height_ang": -6.66, "segregation_energy_eV": {"r2SCAN": 0.019}, "r2SCAN": {"without_the_guest": {"stacking": "cubic", "neighbours_ang": "12 Ir at 2.720", "bader_charge_e": 0.0}, "neighbours_ang": "6 Ir at 2.706, 6 Ir at 2.715", "move_off_the_site_ang": 0.0, "bader_charge_e": 1.0, "moment_muB": 3.41, "segregation_on_the_coarser_mesh_eV": 0.024}}, {"height_ang": -8.88, "role": "the reference", "stands_at_eV": 0.0, "r2SCAN": {"without_the_guest": {"stacking": "cubic", "neighbours_ang": "12 Ir at 2.719", "bader_charge_e": 0.0}, "neighbours_ang": "6 Ir at 2.706, 6 Ir at 2.714", "move_off_the_site_ang": 0.0, "bader_charge_e": 1.01, "moment_muB": 3.41}}], "change_in_the_fault's_energy_for_each_percent_of_those_sites_mJ_per_m2": {"about": "It's an estimate for dilute guests spread at random, with no segregation. One part sums the energies on the 5 atomic planes of Ir nearest the fault, and is uncertain by about 2.4, from the reference alone. The other is from the fault's own stress, as each per cent changes the lattice by −0.021%, taken as alike along all axes.", "r2SCAN": -6.2, "its_parts": {"from_the_sites": -6.4, "from_the_lattice": 0.2}}, "relaxation_volume_at_the_reference_from_the_cell's_pressure_r2SCAN_ang3": -0.9, "clean_fault_r2SCAN": {"energy_mJ_per_m2": 203, "expansion_along_the_normal_ang": 0.0, "volume_for_each_site_ang3": 14.22}, "perfect_crystal_r2SCAN": {"space_group": "Fm-3m (225)", "unstrained_cell_to_which_the_indices_refer": {"a_ang": 3.845, "b_ang": 3.845, "c_ang": 3.845, "alpha": 90.0, "beta": 90.0, "gamma": 90.0}, "bulk_modulus_at_fixed_shape_and_sites_GPa": 377}, "structures_r2SCAN": {"about": "The atoms are those nearest the guest, in Å from it, with z along the fault's normal.", "cell_ang": [[8.157, -4.709, 0.0], [0.0, 9.419, 0.0], [0.0, 0.0, 35.528]], "at_a_height_of_0.0_ang": ["Mn 0.000 0.000 0.000", "Ir -1.355 0.782 -2.217", "Ir -1.355 0.782 2.217", "Ir 0.000 -1.564 -2.217", "Ir 0.000 -1.564 2.217", "Ir 1.355 0.782 -2.217", "Ir 1.355 0.782 2.217", "Ir 1.353 2.352 0.000", "Ir 2.714 -0.004 0.000", "Ir -1.361 -2.348 0.000", "Ir 1.361 -2.348 0.000", "Ir -2.714 -0.004 0.000", "Ir -1.353 2.352 0.000", "Ir -2.711 -1.565 -2.221", "Ir -2.711 -1.565 2.221", "Ir 2.711 -1.565 -2.221", "Ir 2.711 -1.565 2.221", "Ir 0.000 3.130 -2.221", "Ir 0.000 3.130 2.221", "Ir -1.358 -0.784 -4.432", "Ir -1.358 -0.784 4.432", "Ir 0.000 1.568 -4.432", "Ir 0.000 1.568 4.432", "Ir 1.358 -0.784 -4.432", "Ir 1.358 -0.784 4.432", "Ir -4.077 -2.354 0.000", "Ir 0.000 4.707 0.000", "Ir 4.077 -2.354 0.000", "Ir 4.076 0.787 -2.226", "Ir 4.076 0.787 2.226"], "at_the_reference": ["Mn 0.000 0.000 0.000", "Ir 1.353 2.343 0.000", "Ir 2.706 0.000 0.000", "Ir -1.353 -2.343 0.000", "Ir 1.353 -2.343 0.000", "Ir -2.706 0.000 0.000", "Ir -1.353 2.343 0.000", "Ir 1.357 0.783 -2.216", "Ir -1.357 -0.783 2.216", "Ir 1.357 -0.783 2.216", "Ir 0.000 -1.566 -2.216", "Ir 0.000 1.566 2.216", "Ir -1.357 0.783 -2.216", "Ir 2.713 1.566 2.213", "Ir -2.713 -1.566 -2.213", "Ir 0.000 -3.133 2.213", "Ir 2.713 -1.566 -2.213", "Ir -2.713 1.566 2.213", "Ir 0.000 3.133 -2.213", "Ir -4.078 -0.788 2.218", "Ir 2.721 3.138 -2.218", "Ir -2.721 -3.138 2.218", "Ir 4.078 0.788 -2.218", "Ir -1.357 -3.925 -2.218", "Ir 2.721 -3.138 2.218", "Ir 1.357 -3.925 -2.218", "Ir 4.078 -0.788 2.218", "Ir -4.078 0.788 -2.218", "Ir -1.357 3.925 2.218", "Ir -2.721 3.138 -2.218"]}, "notes_on_the_results": {"doubts": ["In PBEsol the largest moments at the main sites are 2.44, 2.52 and 2.47 μB, unlike r²SCAN's, so its energies are of another magnetic state."]}, "run_times": ["r²SCAN relaxation of the perfect crystal, in the DFT code (1 atoms): 14 s on 8 vCPUs (AMD EPYC).", "r²SCAN relaxation of a fault, with single points of it and of the perfect crystal, in the DFT code, in which at least one calculation stopped for want of memory (16 atoms): 831 s on 16 vCPUs (AMD EPYC).", "a search of a guest's sites and forms on the learned potential PET-MAD (192 atoms): 87 s on 16 vCPUs (AMD EPYC).", "r²SCAN runs of the wide cell without a guest, in the DFT code (192 atoms): 125 s on 16 vCPUs (AMD EPYC).", "r²SCAN runs of the wide cell without a guest, in the DFT code (192 atoms): 569 s on 32 vCPUs (AMD EPYC).", "r²SCAN relaxation and single point of a guest at one site, in the DFT code, 5 runs (192 atoms): 1,648 to 2,759 s each on 32 vCPUs (AMD EPYC, Intel Xeon).", "PBEsol search for the perfect crystal's volume, in the DFT code (1 atoms): 5 s on 8 vCPUs (AMD EPYC).", "PBEsol single points on r²SCAN's structures, in the DFT code, 3 runs (192 atoms): 1,347 to 1,435 s each on 16 vCPUs (AMD EPYC, Intel Xeon).", "RPBE search for the perfect crystal's volume, in the DFT code (1 atoms): 4 s on 8 vCPUs (AMD EPYC).", "RPBE single points on r²SCAN's structures, in the DFT code, 3 runs (192 atoms): 838 to 1,729 s each on 16 vCPUs (AMD EPYC, Intel Xeon)."]}